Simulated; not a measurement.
{"formula": "LaAlO3", "space_group": "R-3c", "property": "a dopant's or impurity's charge states, levels and formation energy", "of": {"defect": "Li on Al's site"}, "series": ["Guests on Al's site in LaAlO3 (R-3c)", "Li on Al's site in different crystals"], "results": {"r²SCAN": {"method": {"name": "r²SCAN supercell at one k-point, searched from several starting structures in PBEsol, corrected for its size, and set against HSE06's band edges, with the energies of the states that are stable or nearly so from a larger supercell of 200 atoms", "program": "VASP 6.6.1 for the supercells and the alignment of the band edges, and our DFT code for the host's permittivities, gap in HSE06 and competing phases, with our own scripts for the search, the relaxations and the size correction", "known_error": "As it's run here, against 16 measured levels of s and p elements on a site (12 in Si or Ge), this method was 0.09 eV off on average, or 7% of the gap (34% at worst), where guessing mid-gap is 31% off. That passed our mark. It gave no value for 2 more. The tests of the method as it's run here weren't blind: the calculation, and our rules for which values count, were refined after results on those cases had been seen, though nothing was fitted to them. Localised holes have come out as much as 0.8 eV too deep, which for Zn in Ga₂O₃ was 108% of the measured depth. Formation energies were checked only for 8 interstitial 3d metals in Si, and were 0.43 eV (16%) from measured ones on average, and mostly too low.", "formation_energies": "They are VASP's, all lowered by 0.07 eV, which is our DFT code's difference from it on single points at a charge of −2, each with its own elements. That is because VASP's PAW files here are lighter."}, "values": {"host_band_gap_in_HSE06_eV": 5.32, "stable_charges": [0, -1, -2], "further_charges_may_be_stable": true, "transition_levels": [{"charges": "0/-1", "above_valence_band_eV": null, "below_conduction_band_eV": null}, {"charges": "-1/-2", "rests_on": "the carrier's orbital in the distorted cell without it, which avoids self-interaction", "above_valence_band_eV": 0.89, "below_conduction_band_eV": 4.43, "kind": "hole localised at the defect"}], "formation_energy_with_fermi_level_at_valence_band_top_eV": {"0": 3.27, "-1": 3.67, "-2": 4.56}, "formation_energy_with_fermi_level_in_mid_gap_eV": -0.76, "growth_for_these_energies": {"favours_the_defect": "most", "chemical_potentials_from_elements_at_0_K_eV": {"Li": -2.47, "Al": -7.22}, "in_equilibrium_with": ["O₂ gas at 1000 K and 1 bar", "solid Li₅AlO₄ from the Materials Project", "solid La₂O₃ from the Materials Project"]}, "unpaired_electrons": {"0": 0, "-1": 1, "-2": 0}, "capture_of_a_carrier": {"charge_before": -1, "captures": "electron", "zero_phonon_line_eV": 4.43, "relaxation_energy_eV": 1.16, "mean_phonon_energy_meV": 58, "huang_rhys_factor": 19.8, "classical_barrier_to_nonradiative_capture_eV": 2.32, "emission_peak_if_radiative_eV": 3.28, "emission_width_at_300_K_eV": 0.68}}, "bader_charges": {"method": "Bader's partition of r²SCAN's density in our DFT code, on VASP's structures and spins, in units of e. They are usually much smaller than formal charges.", "by_the_cell's_charge": {"0": {"guest": 0.88, "atom_that_it_replaces": 2.6, "nearest_neighbours": [{"element": "O", "count": 6, "mean_charge": -1.27, "in_the_perfect_crystal": -1.58}]}, "−2": {"guest": 0.89, "atom_that_it_replaces": 2.6, "nearest_neighbours": [{"element": "O", "count": 6, "mean_charge": -1.51, "in_the_perfect_crystal": -1.58}]}}}, "second_code": {"method": "Our DFT code repeated the stable states in r²SCAN as single points on VASP's structures and spins, with its own PAW files and its own energies of the elements. It then searched each for a lower electronic state, with the spin free and the atoms held. The structures, the band edges, any change in a larger supercell and any hydrogen-like estimate are taken from the first calculation, so those aren't checked. For a localised carrier only the closed shell at its structure was repeated, since its energy is taken from that.", "levels_above_valence_band": {"(−1/−2)": {"VASP_eV": 0.89, "dft_eV": 0.87, "difference_as_percent_of_the_gap": -0.3}}, "formation_energy_from_the_elements_in_mid_gap": {"VASP_eV": 4.06, "dft_eV": 4.0, "difference_as_percent": -1.6}, "search_by_charge": {"0": "It found no state more than 0.05 eV lower.", "−2": "It found no state more than 0.05 eV lower."}}}, "HSE06": {"method": {"name": "HSE06 supercell at one k-point, with the atoms relaxed from where r²SCAN left them after a search in PBEsol, and corrected for its size, with r²SCAN's changes of energy in a larger supercell of 200 atoms", "program": "Our DFT code, after the semilocal runs in VASP 6.6.1, with our own scripts for the search, the relaxations and the size correction", "known_error": "As it's run here, against 18 measured levels of s and p elements on a site (13 in Si or Ge), this method was 0.08 eV off on average, or 9% of the gap (36% at worst), and mostly too high, where guessing mid-gap is 32% off. That passed our mark. The tests of the method as it's run here weren't blind: the calculation, and our rules for which values count, were refined after results on those cases had been seen, though nothing was fitted to them. It usually binds a localised hole less deeply than the study in r²SCAN does."}, "values": {"host_band_gap_eV": 5.48, "stable_charges": [2, 0, -2], "further_charges_may_be_stable": true, "transition_levels": [{"charges": "+2/0", "above_valence_band_eV": 0.46, "below_conduction_band_eV": 5.02}, {"charges": "0/-2", "above_valence_band_eV": 0.75, "below_conduction_band_eV": 4.73}]}}, "DD-RSH-CAM": {"method": {"name": "DD-RSH-CAM supercell at one k-point, with the atoms relaxed from where r²SCAN left them after a search in PBEsol, and corrected for its size, with r²SCAN's changes of energy in a larger supercell of 200 atoms", "program": "Our DFT code, after the semilocal runs in VASP 6.6.1, with our own scripts for the search, the relaxations and the size correction", "known_error": "As it's run here, against 16 measured levels of s and p elements on a site (13 in Si or Ge), this method was 0.10 eV off on average, or 10% of the gap (42% at worst), and mostly too high, where guessing mid-gap is 31% off. That passed our mark. It gave no value for 2 more. The tests of the method as it's run here weren't blind: the calculation, and our rules for which values count, were refined after results on those cases had been seen, though nothing was fitted to them. Localised holes have come out over 1 eV too deep, which for Li in MgO is over 150% of the measured depth."}, "values": {"host_band_gap_eV": 6.42, "stable_charges": [2, 0, -2], "further_charges_may_be_stable": true, "transition_levels": [{"charges": "+2/0", "above_valence_band_eV": 1.28, "below_conduction_band_eV": 5.13}, {"charges": "0/-2", "above_valence_band_eV": 1.51}]}}}, "formation_energy_from_the_elements_in_mid_gap": {"about": "The guest comes from its element at 0 K, and any atom that it replaces returns to its own, so no compound limits their chemical potentials. The Fermi level is in the middle of HSE06's gap, and each method has its own lowest charge there. The elements have r²SCAN's structures and magnetic orders in each method, but for weak moments and moves worth under 0.05 eV, and any change that r²SCAN found in a larger supercell is added in each. Unless it's noted otherwise, the r²SCAN and rev-vdW-DF2 values are VASP's, shifted by our DFT code's difference from it on single points in r²SCAN. The HSE06 value comes from the same code and supercells as its levels, with no dispersion forces. The rev-vdW-DF2 value comes from single points in VASP on r²SCAN's structures and spins, at each charge within 0.5 eV of the lowest in r²SCAN. HSE06's and rev-vdW-DF2's formation energies haven't been checked against measurements.", "r²SCAN": {"program": "VASP, shifted towards our DFT code", "charge": -2, "energy_eV": 4.0}, "HSE06": {"program": "our DFT code", "charge": -2, "energy_eV": 3.82, "by_charge_with_fermi_level_at_valence_band_top_eV": {"+2": 6.88, "0": 7.8, "−2": 9.3}}, "rev-vdW-DF2": {"program": "VASP, shifted towards our DFT code", "charge": -2, "energy_eV": 3.63}, "agreement": {"on_the_sign": "they agree", "spread_eV": 0.37, "spread_as_percent_of_the_mean_size": 10}}, "explaining_quantities": {"about": "These are for the first supercell, and the charges that came out stable, except those whose energy is only an estimate. Each functional relaxes from the last one's structure, and stops once it's predicted to gain under 8 meV more (16 in r²SCAN, after its first step), so distances may be a few hundredths of an Å off its own minimum, or still the last one's. One k-point can split bonds that should be equal, by as much as 6% for a soft centre in a narrow gap, and so a splitting of that size doesn't show a real distortion. A guest's move off its site may be false too. Orbitals are Kohn–Sham ones at the supercell's one k-point, which misses the band edges, and count from that functional's own valence-band top with no correction for the cell's charge, so they aren't transition levels. The nearest atoms needn't all be bonded.", "host_band_edges_on_r²SCAN's_structure_with_the_mean_potentials_aligned": {"r²SCAN": {"valence_band_top_eV": 0.0, "conduction_band_bottom_eV": 4.39}, "HSE06": {"valence_band_top_eV": -0.78, "conduction_band_bottom_eV": 4.54}}, "host_static_permittivity_in_r²SCAN_principal_values": [26.1, 26.1, 29.2], "r²SCAN": {"moments_and_shares": "within VASP's atomic spheres", "nearest_atoms_of_the_replaced_atom_Å": {"O": [1.9, 1.9, 1.9, 1.9, 1.9, 1.9]}, "by_charge": {"0": {"nearest_atoms_Å": {"O": [1.84, 1.85, 1.85, 2.0, 2.06, 2.06]}, "guest_off_its_site_Å": 0.24, "largest_move_of_a_host_atom_Å": 0.97, "the_cell's_moment_μB": 0, "highest_filled_orbital": {"eV": 0.1, "percent_on_the_guest": 0}, "lowest_empty_orbital": {"eV": 3.52, "percent_on_the_guest": 0}}, "-1": {"nearest_atoms_Å": {"O": [1.94, 1.99, 2.0, 2.0, 2.03, 2.12]}, "guest_off_its_site_Å": 0.06, "largest_move_of_a_host_atom_Å": 0.24, "percent_of_the_trapped_carrier_on_the_guest": 0}, "-2": {"nearest_atoms_Å": {"O": [2.0, 2.0, 2.0, 2.01, 2.01, 2.01]}, "guest_off_its_site_Å": 0.01, "largest_move_of_a_host_atom_Å": 0.12, "the_cell's_moment_μB": 0, "highest_filled_orbital": {"eV": 0.05, "percent_on_the_guest": 0}, "lowest_empty_orbital": {"eV": 4.73, "percent_on_the_guest": 0}}}}, "HSE06": {"moments_and_shares": "Hirshfeld's and Voronoi's, in our DFT code", "nearest_atoms_of_the_replaced_atom_Å": {"O": [1.9, 1.9, 1.91, 1.91, 1.91, 1.91]}, "by_charge": {"+2": {"nearest_atoms_Å": {"O": [1.8, 1.81, 1.82, 2.08, 2.12, 2.23]}, "guest_off_its_site_Å": 0.29, "largest_move_of_a_host_atom_Å": 1.15, "the_cell's_moment_μB": 2, "moment_on_the_guest_μB": 0.01, "highest_filled_orbital": {"eV": -0.07, "percent_on_the_guest": 0}, "lowest_empty_orbital": {"eV": 1.74, "percent_on_the_guest": 2}}, "0": {"nearest_atoms_Å": {"O": [1.84, 1.85, 1.86, 2.01, 2.06, 2.07]}, "guest_off_its_site_Å": 0.24, "largest_move_of_a_host_atom_Å": 1.02, "the_cell's_moment_μB": 0, "highest_filled_orbital": {"eV": 0.08, "percent_on_the_guest": 0}, "lowest_empty_orbital": {"eV": 5.46, "percent_on_the_guest": 0}}, "-2": {"nearest_atoms_Å": {"O": [2.01, 2.01, 2.01, 2.01, 2.02, 2.02]}, "guest_off_its_site_Å": 0.0, "largest_move_of_a_host_atom_Å": 0.12, "the_cell's_moment_μB": 0, "highest_filled_orbital": {"eV": 0.06, "percent_on_the_guest": 0}, "lowest_empty_orbital": {"eV": 5.91, "percent_on_the_guest": 0}}}}, "DD-RSH-CAM": {"moments_and_shares": "Hirshfeld's and Voronoi's, in our DFT code", "nearest_atoms_of_the_replaced_atom_Å": {"O": [1.9, 1.9, 1.9, 1.9, 1.91, 1.91]}, "by_charge": {"+2": {"nearest_atoms_Å": {"O": [1.79, 1.81, 1.81, 2.07, 2.19, 2.26]}, "guest_off_its_site_Å": 0.32, "largest_move_of_a_host_atom_Å": 1.24, "the_cell's_moment_μB": 2, "moment_on_the_guest_μB": 0.01, "highest_filled_orbital": {"eV": -0.06, "percent_on_the_guest": 0}, "lowest_empty_orbital": {"eV": 3.41, "percent_on_the_guest": 2}}, "0": {"nearest_atoms_Å": {"O": [1.84, 1.84, 1.86, 2.03, 2.07, 2.08]}, "guest_off_its_site_Å": 0.25, "largest_move_of_a_host_atom_Å": 1.08, "the_cell's_moment_μB": 0, "highest_filled_orbital": {"eV": 0.07, "percent_on_the_guest": 0}, "lowest_empty_orbital": {"eV": 6.72, "percent_on_the_guest": 0}}, "-2": {"nearest_atoms_Å": {"O": [2.02, 2.02, 2.02, 2.02, 2.03, 2.03]}, "guest_off_its_site_Å": 0.0, "largest_move_of_a_host_atom_Å": 0.13, "the_cell's_moment_μB": 0, "highest_filled_orbital": {"eV": 0.05, "percent_on_the_guest": 0}, "lowest_empty_orbital": {"eV": 6.94, "percent_on_the_guest": 0}}}}}, "structure": {"host": {"relaxed_in": "r²SCAN", "relaxed_by": "our DFT code", "cell": {"a": 5.369, "c": 13.111}, "sites": [["La", "6a", 0, 0, 0.25], ["Al", "6b", 0, 0, 0], ["O", "18e", 0.47, 0, 0.25]], "starting_structure": "a measured one from the Crystallography Open Database"}, "defect_in_r²SCAN": {"supercell_vectors_Å": [[-5.369, 3.1, 8.74], [-5.369, -3.1, -8.74], [0.0, -6.199, 8.74]], "the_16_nearest_atoms_from_the_guest_by_charge_Å": {"0": [["O", 0.05, 1.44, 1.15], ["O", -0.83, -1.63, -0.31], ["O", 1.35, 0.37, -1.22], ["O", -1.5, -0.97, 0.88], ["O", -1.46, 0.88, -1.14], ["O", 1.25, -1.09, 1.22], ["La", 2.49, 1.3, 1.07], ["La", -0.12, 2.86, -1.07], ["La", -0.05, -0.17, 3.19], ["La", -2.73, 1.37, 1.0], ["La", -0.14, -0.14, -3.24], ["La", 2.58, -1.69, -1.05], ["La", -0.06, -3.34, 1.18], ["Al", 2.57, 1.34, -2.21], ["La", -2.99, -1.75, -1.15], ["Al", -0.11, 2.92, 2.18]], "-1": [["O", 1.25, -0.93, 1.16], ["O", 1.48, 0.64, -1.17], ["O", 0.09, 1.7, 1.05], ["O", -0.27, -1.62, -1.14], ["O", -1.58, -0.6, 1.14], ["O", -1.3, 1.04, -1.3], ["La", 2.52, 1.52, 1.04], ["La", 2.57, -1.48, -1.07], ["La", -0.04, -2.99, 1.02], ["La", -0.06, 0.01, 3.16], ["La", -0.02, -0.01, -3.23], ["La", -0.02, 3.12, -1.04], ["La", -2.69, -1.55, -1.09], ["La", -2.72, 1.54, 1.1], ["Al", 2.64, -1.54, 2.18], ["Al", 2.65, 1.57, -2.21]], "-2": [["O", 1.32, -0.95, 1.17], ["O", -1.33, 0.95, -1.16], ["O", 0.18, 1.66, 1.11], ["O", 1.5, 0.64, -1.16], ["O", -0.19, -1.67, -1.11], ["O", -1.51, -0.64, 1.17], ["La", 0.0, 0.01, -3.15], ["La", 0.0, -0.01, 3.16], ["La", -0.01, 2.99, -1.06], ["La", 2.6, 1.49, 1.06], ["La", 0.01, -3.0, 1.05], ["La", 2.6, -1.5, -1.05], ["La", -2.61, 1.49, 1.05], ["La", -2.6, -1.51, -1.06], ["Al", 2.7, 1.57, -2.2], ["Al", -0.01, 3.12, 2.21]]}}}, "notes": {"on all the methods": ["Charges from +2 to −2 were calculated, in a supercell of 80 atoms whose images lie 10.7 Å apart. There, at one mean-value k-point, away from Γ, VASP relaxed 68 defect structures with PBEsol, and then, with r²SCAN, the best at each charge that the defect held. A relaxation stops, often at its first step in the second functional, once it is predicted to gain under 4 meV more in the first or 8 meV in the second (16 after its first step), and that gain is counted. One that runs out of steps may have up to 50 meV left. The size correction (after Kumagai and Oba) uses a static permittivity of 26 to 29 by axis. Of the structures in PBEsol, 40 began from random distortions, at charges of +2, +1, 0 and −2, and ten of these came to no usable end. Where PBEsol left other forms near the best there, the lowest few were relaxed in r²SCAN too. That stage, with its finds carried to nearby charges, lowered the first supercell's own state by 0.05 eV at +2. Since the first supercell's size can decide between close structures, one more of them, at a charge of −2, was relaxed in r²SCAN in a larger one too. No clearly lower state came of that.", "Much of the conduction-band bottom lies on La, whose 4f levels r²SCAN misplaces, so the defect's levels are less sure than usual.", "This Li has no valence electron left to give once the defect's charge is −2, so at 0 the further holes are on the host's atoms.", "Only the nearest neighbours are listed, so longer bonds may be left out.", "Every value leaves out spin–orbit coupling, which in r²SCAN hardly changes the host's gap.", "The host was relaxed with its symmetry kept. On a coarser k-mesh that both codes took, VASP's gap with the supercell's PAW files differs from our DFT code's in HSE06 by +0.005 eV (+0.1%), and in DD-RSH-CAM by +0.012 eV (+0.2%).", "DD-RSH-CAM's share of exact exchange comes from the electronic permittivity in r²SCAN, and wasn't made self-consistent. Fitted to the screening in the random-phase approximation on r²SCAN's bands, its inverse range is 1.53 Å⁻¹.", "The search can still miss a lower structure. In 91 settled defects of a random sample, twelve further random starting structures at each charge that they held lowered the least energy at some Fermi level by over 0.1 eV in 11, in r²SCAN's first supercell. The median of those falls was 0.4 eV (17% of the gap), and the largest 1.9 eV. Counting unstable charges too, 27 of 424 states fell by over 0.1 eV. This record's values include no such further random structures.", "At a charge of +2, the stage with random starts replaced the search's earlier state, for a gain of under 0.5 eV. That earlier state didn't go on to any larger supercell or hybrid, where it could be the lower. ", "To scale any error here, 0.1 eV is 1.9% of this crystal's gap in HSE06. The tests and other runs of ours that the methods' notes cite mostly used earlier builds of the programs."], "on r²SCAN": ["Aligned by the mean electrostatic potential, HSE06's valence-band top lies 0.78 eV below r²SCAN's, and its conduction-band bottom 0.14 eV above r²SCAN's, whose gap is 4.39 eV with the supercell's settings. Unless it is said below, a deep level stays put while those edges move, so its depth changes by that edge's shift.", "With r²SCAN, VASP also relaxed the states that are stable or nearly so in a larger supercell, of 200 atoms whose images lie 14.2 Å apart, and corrected them likewise. That changed their energies by −0.02 eV at 0, +0.04 eV at −1 with the hole trapped and +0.02 eV at −2. The results include those changes, while the structures and the relaxation that follows a capture are the first cell's. Any other charge takes the change of the nearest one that was repeated without a trapped carrier. Counting from the valence-band top, the first cell alone gave (0/−1) unsettled at 0.34 eV; (−1/−2) at 0.91 eV.", "The level (0/−1) isn't settled, since if the localised hole comes out too deep, it comes out too near the valence band. The crossing (0/−2) doesn't depend on that, and lies 0.65 eV above the valence-band top. At the level (−1/−2) the hole is localised on a pair of O that were 2.64 Å apart. Its energy is taken from the orbital that it empties, in the distorted cell with that orbital filled, since r²SCAN would spread it out, and moves with the valence-band top from r²SCAN to HSE06.", "At a charge of −2, it has 6 O at 2.01 Å, where Al had 6 O at 1.90 Å. At a charge of 0, it has 6 O at 1.84 to 2.06 Å, where Al had 6 O at 1.90 Å, and one O atom has moved 1.0 Å off its site, and two O have formed a bond of 1.52 Å. At a charge of −1 the defect has the localised hole. It is shared by two O, which close from 2.64 to 2.39 Å and hold 47% and 28% of its orbital.", "At a charge of −1 the defect can capture an electron from the conduction-band bottom, which frees 4.43 eV. The atoms then move, by 2.7 amu^½ Å in mass-weighted distance, and give 1.16 eV to phonons, so the emission peaks at 3.28 eV. Of that relaxation, 0.41 eV is the correction for the cell's size, mostly for the ions' polarisation beyond it. The motion and its forces are only those within the cell. By the forces that set off that motion, the phonons' mean energy is 58 meV, and so the Huang–Rhys factor is 20. That makes the band 0.61 eV wide at half its height in the cold, and 0.68 eV at 300 K. The two states' parabolas cross 2.3 eV up, which is the classical barrier to capture without light. Any error in HSE06's gap passes into these energies. Stiff modes rule the phonons' mean energy, so the Huang–Rhys factor is a lower bound. In our tests of an earlier version of this method in GaN, emission peaks were 0.15 to 0.9 eV too low, or 4 to 26% of its gap.", "These further numbers aren't settled. A state at a charge of +1 isn't counted, since this method can't put a further, loosely held hole on the same footing as the trapped first one. If it is counted, then by r²SCAN's own states, at +2, +1, 0, −1 and −2, without the trapped one, (+1/0) lies 0.05 eV above the valence-band top. A carrier in a wide orbital is counted from its band edge there, and moves with it from r²SCAN to HSE06. The energy of so spread a hole depends on the cell. At its one k-point, the perfect crystal's highest filled level lies 0.08 eV below the valence-band top.", "By this method a hole also traps itself in the perfect crystal, by 0.36 eV, so no more than the rest of its depth binds it to the defect.", "These numbers aren't settled, and are only for information. Counted from the valence-band top, the runs put the level (0/−1) at 0.41 eV.", "O₂ is taken as no richer than at 1000 K and 1 bar, and all else is at 0 K. With the Fermi level less than 3.04 eV below the conduction-band bottom its energy is below zero, so it would form until it had pushed the Fermi level back.", "The charge −1 is stable by only 0.24 eV, which is within this method's error, so it may not be stable at all. HSE06 often makes so wide a gap too narrow, by a few tenths of an eV or, in the widest, by over 2 eV, so levels may lie further from one edge or both than is given, and one just inside the true gap may be missed. The edges' error also passes into the formation energies of charged states, and of those with a shallow or localised carrier.", "The chemical potentials rest on energies at 0 K in r²SCAN, by our DFT code, of the elements, the host and any competing phases, each relaxed within its symmetry and searched for lower magnetic states in small cells. Those phases were picked from lists of known and predicted crystals by earlier calculations and learned potentials' estimates, so one may have been missed. Unmeasured cells that seem to be only the host with a little of the guest weren't counted.", "Between the charges 0 and −2 this Li's Bader charge changes by only 0.01 e, so the carriers that make that difference probably lie mostly on the host's atoms."], "on HSE06": ["Our DFT code then relaxed the perfect cell and six of the defect's structures in HSE06, on the same lattice. The perfect cell's atoms moved by up to 0.03 Å, which gained 0.03 eV, and the defect's structures were given the same moves beforehand. The valence-band top and the gap of 5.48 eV are HSE06's by our DFT code for the crystal's own cell, whose atoms were relaxed likewise, but on a k-mesh and with its symmetry kept. That widened the gap by 0.16 eV.", "At each structure's end our DFT code searched for a lower electronic state, with the net spin free. The atoms were held in that search, so it can miss a state that is lower only once they have moved. For the states that count it found none more than 0.03 eV lower.", "With r²SCAN, VASP also relaxed the states that are stable or nearly so in a larger supercell, of 200 atoms whose images lie 14.2 Å apart, and corrected them likewise. That changed their energies by −0.02 eV at 0, +0.04 eV at −1 and +0.02 eV at −2. HSE06 wasn't run in that cell, and its energies at those charges are given the same changes. Any other charge takes the change of the nearest one that was repeated without a trapped carrier. Where its own hole is spread and not trapped, that state takes the change of the one without it.", "As the Fermi level rises through the gap, the defect's charge goes from +2 to 0, then −2. (+2/0) lies 0.46 eV above the valence-band top and 5.02 eV below the conduction-band bottom. It takes more than one electron at once, but there the charge +1 lies 0.00 eV higher, so near that a negative U isn't shown. (0/−2) lies 0.75 eV above the valence-band top and 4.73 eV below the conduction-band bottom. It takes more than one electron at once (negative U), and there the charge −1 lies 0.16 eV higher.", "Counting from the valence-band top, the study from r²SCAN's energies, in HSE06's gap of 5.32 eV on r²SCAN's structure, has (0/−1) unsettled at 0.40 eV; (−1/−2) at 0.89 eV. That study's energy at a charge of −1 isn't plain r²SCAN's, whose self-interaction tends to spread a carrier. The trapped hole's energy is taken from its orbital, as calculated in the same structure without that carrier.", "At a charge of −2, it has 6 O at 2.01 Å, where Al had 6 O at 1.91 Å. At a charge of 0, it has 6 O at 1.84 to 2.07 Å, where Al had 6 O at 1.91 Å, and one O atom has moved 1.0 Å off its site, and two O have formed a bond of 1.47 Å. At a charge of +2, with two unpaired electrons and 85% of the atoms' spin on four O, it has 5 O at 1.80 to 2.12 Å, where Al had 6 O at 1.91 Å (of which 1 O is now 2.23 Å away), and lies 0.3 Å off the site, and one O atom has moved 1.1 Å off its site, and two O have formed a bond of 1.46 Å.", "The defect's own relaxation in HSE06 gained 0.51 eV at +2, 0.15 eV at +1, 0.06 eV at 0, 0.18 eV at −1 and 0.02 eV at −2. With self-interaction taken out, the study in r²SCAN traps a hole 0.89 eV from the valence-band top, at a charge of −1. Methods can differ by half an eV or more on such a carrier, even on one structure.", "The following capture's numbers are only for information, and aren't settled, since one of its two states isn't counted as stable. At a charge of 0 the defect can capture an electron from the conduction-band bottom, which frees 4.57 eV. Of that relaxation, 0.39 eV is the correction for the cell's size, mostly for the ions' polarisation beyond it. The motion and its forces are only those within the cell. By the forces that set off that motion, the phonons' mean energy is 57 meV, and so the Huang–Rhys factor is 86. The two states' parabolas cross 0.01 eV up, which is the classical barrier to capture without light. Any error in HSE06's gap passes into these energies. This capture is at the level (0/−1), 0.91 eV above the valence-band top and 4.57 eV below the conduction-band bottom. That isn't among the levels above, since the state at a charge of −1 misses being stable by 0.16 eV where it comes nearest. In that state, with one unpaired electron and 78% of the atoms' spin on two O, it has 6 O at 1.96 to 2.12 Å, where Al had 6 O at 1.91 Å.", "HSE06 often makes so wide a gap too narrow, by a few tenths of an eV or, in the widest, by over 2 eV, so levels may lie further from one edge or both than is given, and one just inside the true gap may be missed.", "The search can miss holes that are trapped on separate anions, and the hybrid was given a further start for them only where its notes say so, on one choice of atoms. So a state with several holes may lie lower than any here, by some tenths of an eV or more, which would move or add levels on the valence band's side."], "on DD-RSH-CAM": ["Our DFT code then relaxed the perfect cell and six of the defect's structures in DD-RSH-CAM, on the same lattice. The perfect cell's atoms moved by up to 0.02 Å, which gained 0.02 eV, and the defect's structures were given the same moves beforehand. The valence-band top and the gap of 6.42 eV are DD-RSH-CAM's by our DFT code for the crystal's own cell, whose atoms were relaxed likewise, but on a k-mesh and with its symmetry kept. That widened the gap by 0.10 eV. DD-RSH-CAM's share of exact exchange falls from 100% at short range to 23% at long range, which is the inverse of the crystal's electronic permittivity, and is half way between at 0.3 Å.", "At each structure's end our DFT code searched for a lower electronic state, with the net spin free. The atoms were held in that search, so it can miss a state that is lower only once they have moved. For the states that count it found none more than 0.03 eV lower.", "With r²SCAN, VASP also relaxed the states that are stable or nearly so in a larger supercell, of 200 atoms whose images lie 14.2 Å apart, and corrected them likewise. That changed their energies by −0.02 eV at 0, +0.04 eV at −1 and +0.02 eV at −2. DD-RSH-CAM wasn't run in that cell, and its energies at those charges are given the same changes. Any other charge takes the change of the nearest one that was repeated without a trapped carrier. Where its own hole is spread and not trapped, that state takes the change of the one without it.", "As the Fermi level rises through the gap, the defect's charge goes from +2 to 0, then −2. (+2/0) lies 1.28 eV above the valence-band top and 5.13 eV below the conduction-band bottom. It takes more than one electron at once (negative U), and there the charge −1 lies 0.14 eV higher.", "Counting from the valence-band top, the study from r²SCAN's energies, in HSE06's gap of 5.3 eV, has (0/−1) unsettled at 0.40 eV; (−1/−2) at 0.89 eV. That puts (−1/−2) 4.43 eV below HSE06's conduction-band bottom. That study's energy at a charge of −1 isn't plain r²SCAN's, whose self-interaction tends to spread a carrier. The trapped hole's energy is taken from its orbital, as calculated in the same structure without that carrier.", "At a charge of −2, it has 6 O at 2.02 Å, where Al had 6 O at 1.90 Å. At a charge of 0, it has 6 O at 1.84 to 2.08 Å, where Al had 6 O at 1.90 Å, and one O atom has moved 1.1 Å off its site, and two O have formed a bond of 1.45 Å. At a charge of +2, with two unpaired electrons and 66% of the atoms' spin on two O, it has 4 O at 1.79 to 2.07 Å, where Al had 6 O at 1.90 Å (of which 2 O are now 2.19 to 2.26 Å away), and lies 0.3 Å off the site, and one O atom has moved 1.2 Å off its site, and two O have formed a bond of 1.44 Å.", "The defect's own relaxation in DD-RSH-CAM gained 0.96 eV at +2, 0.37 eV at +1, 0.10 eV at 0, 0.53 eV at −1 and 0.03 eV at −2. With self-interaction taken out, the study in r²SCAN traps a hole 0.89 eV from the valence-band top, at a charge of −1. Methods can differ by half an eV or more on such a carrier, even on one structure.", "The following capture's numbers are only for information, and aren't settled, since one of its two states isn't counted as stable. At a charge of 0 the defect can capture an electron from the conduction-band bottom, which frees 4.77 eV. The atoms then move, by 6.7 amu^½ Å in mass-weighted distance, and give 5.07 eV to phonons, which is more than that, so it gives off no light. Of that relaxation, 0.39 eV is the correction for the cell's size, mostly for the ions' polarisation beyond it. The motion and its forces are only those within the cell. By the forces that set off that motion, the phonons' mean energy is 43 meV, and so the Huang–Rhys factor is 117. The two states' parabolas cross 0.00 eV up, which is the classical barrier to capture without light. Any error in DD-RSH-CAM's gap passes into these energies. This capture is at the level (0/−1), 1.64 eV above the valence-band top and 4.77 eV below the conduction-band bottom. That isn't among the levels above, since the state at a charge of −1 misses being stable by 0.14 eV where it comes nearest. In that state, with one unpaired electron and 87% of the atoms' spin on two O, it has 6 O at 1.94 to 2.16 Å, where Al had 6 O at 1.90 Å.", "In our tests on oxides of Zn, Cd or main-group metals, DD-RSH-CAM's gap was usually wider than the measured one, in nine of them by 0.7 eV on average. So this gap may be too wide, and levels may lie nearer one edge or both than is given.", "The search can miss holes that are trapped on separate anions, and the hybrid was given a further start for them only where its notes say so, on one choice of atoms. So a state with several holes may lie lower than any here, by some tenths of an eV or more, which would move or add levels on the valence band's side."]}, "run_times": ["HSE06 single point, with a search for lower states, in our DFT code, 2 runs (80 atoms): 300 to 409 s each on 8 vCPUs (AMD EPYC).", "HSE06 relaxation, with a search for lower states, in our DFT code, 9 runs (80 atoms): 527 to 10,044 s each on 8 vCPUs (AMD EPYC, Intel Xeon).", "HSE06 band edges of the host in our DFT code (10 atoms): 9 s on 16 vCPUs (AMD EPYC).", "HSE06 relaxation of the host's own cell in our DFT code (10 atoms): 35 s on 8 vCPUs (Intel Xeon).", "HSE06 band edges of the host in our DFT code (10 atoms): 36 s on 8 vCPUs (Intel Xeon).", "DD-RSH-CAM single point, with a search for lower states, in our DFT code, 2 runs (80 atoms): 488 to 582 s each on 8 vCPUs (AMD EPYC).", "DD-RSH-CAM relaxation, with a search for lower states, in our DFT code, 9 runs (80 atoms): 512 to 6,866 s each on 8 vCPUs (AMD EPYC, Intel Xeon).", "DD-RSH-CAM band edges of the host in our DFT code (10 atoms): 19 s on 16 vCPUs (AMD EPYC).", "DD-RSH-CAM relaxation of the host's own cell in our DFT code (10 atoms): 54 s on 8 vCPUs (Intel Xeon).", "DD-RSH-CAM band edges of the host in our DFT code (10 atoms): 38 s on 8 vCPUs (AMD EPYC).", "HSE06 single point of a reference in our DFT code, 2 runs (1 atoms): 10 to 11 s each on 8 vCPUs (AMD EPYC).", "r²SCAN single point, with a search for lower states, in our DFT code, 4 runs (80 atoms): 56 to 134 s each on 8 vCPUs (AMD EPYC, Intel Xeon).", "r²SCAN single point of a reference in our DFT code, 2 runs (1 atoms): 3 s each on 8 vCPUs (AMD EPYC)."]}